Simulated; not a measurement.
{"formula": "KMgPO4", "space_group": "P2_1/c", "property": "electric field gradients and quadrupole couplings", "method": {"name": "r²SCAN", "program": "dft", "known_error": "In our tests on 74 crystals, 83 quadrupole couplings of various elements lay typically 10% from the measured ones, and within 25% four times in five, though small ones can be far off."}, "notes": ["The gradients are for atoms at rest. Vzz is the tensor's principal value of largest size. A coupling is the size of eQVzz/h, for the isotope's tabulated quadrupole moment Q (Stone, IAEA, INDC(NDS)-0833, 2021). A site's number counts its element's sites in the structure's order.", "The remaining notes are on the crystal's structure and ground state.", "The gap in r²SCAN is typically 20 to 30% too narrow, by our tests."], "caution": "Some of these results are doubtful; see the notes after them.", "structure": {"cell": {"a": 8.529, "b": 5.085, "c": 19.059, "beta": 91.8}, "sites": [["K", "4e", 0.0052, 0.2127, 0.0932], ["K", "4e", 0.4776, 0.7224, 0.3396], ["Mg", "4e", 0.1574, 0.225, 0.7672], ["Mg", "4e", 0.3177, 0.7248, 0.5288], ["P", "4e", 0.2041, 0.7039, 0.1873], ["P", "4e", 0.2968, 0.2463, 0.4353], ["O", "4e", 0.0484, 0.5925, 0.2173], ["O", "4e", 0.1971, 0.6618, 0.1074], ["O", "4e", 0.22, 0.174, 0.8647], ["O", "4e", 0.2187, 0.0999, 0.9948], ["O", "4e", 0.2251, 0.5025, 0.7032], ["O", "4e", 0.2786, 0.5517, 0.9472], ["O", "4e", 0.3294, 0.5348, 0.225], ["O", "4e", 0.4721, 0.1822, 0.9346]], "relaxed_in": "r²SCAN", "starting_structure": "a calculated one from the Materials Project"}, "values": {"sites": {"K1": {"Vzz_1e21_V_per_m2": -1.74, "asymmetry": 0.89, "isotope": "39K", "quadrupole_coupling_size_MHz": 2.54, "highest_NQR_line_MHz": 1.43}, "K2": {"Vzz_1e21_V_per_m2": -2.66, "asymmetry": 0.55, "isotope": "39K", "quadrupole_coupling_size_MHz": 3.87, "highest_NQR_line_MHz": 2.03}, "Mg1": {"Vzz_1e21_V_per_m2": 1.01, "asymmetry": 0.69, "Vzz_axis": "at 72° to its shortest bond (to O)", "isotope": "25Mg", "quadrupole_coupling_size_MHz": 4.88, "highest_NQR_line_MHz": 1.36}, "Mg2": {"Vzz_1e21_V_per_m2": -0.96, "asymmetry": 0.53, "Vzz_axis": "at 35° to its shortest bond (to O)", "isotope": "25Mg", "quadrupole_coupling_size_MHz": 4.62, "highest_NQR_line_MHz": 1.32}, "P1": {"Vzz_1e21_V_per_m2": 1.89, "asymmetry": 0.59}, "P2": {"Vzz_1e21_V_per_m2": 0.45, "asymmetry": 0.4}, "O1": {"Vzz_1e21_V_per_m2": 8.02, "asymmetry": 0.29, "isotope": "17O", "quadrupole_coupling_size_MHz": 4.97, "highest_NQR_line_MHz": 1.47}, "O2": {"Vzz_1e21_V_per_m2": 8.72, "asymmetry": 0.07, "isotope": "17O", "quadrupole_coupling_size_MHz": 5.4, "highest_NQR_line_MHz": 1.62}, "O3": {"Vzz_1e21_V_per_m2": 8.97, "asymmetry": 0.17, "isotope": "17O", "quadrupole_coupling_size_MHz": 5.55, "highest_NQR_line_MHz": 1.66}, "O4": {"Vzz_1e21_V_per_m2": 8.53, "asymmetry": 0.12, "isotope": "17O", "quadrupole_coupling_size_MHz": 5.28, "highest_NQR_line_MHz": 1.58}, "O5": {"Vzz_1e21_V_per_m2": 8.45, "asymmetry": 0.04, "isotope": "17O", "quadrupole_coupling_size_MHz": 5.23, "highest_NQR_line_MHz": 1.57}, "O6": {"Vzz_1e21_V_per_m2": 8.45, "asymmetry": 0.11, "isotope": "17O", "quadrupole_coupling_size_MHz": 5.23, "highest_NQR_line_MHz": 1.57}, "O7": {"Vzz_1e21_V_per_m2": 8.0, "asymmetry": 0.21, "isotope": "17O", "quadrupole_coupling_size_MHz": 4.95, "highest_NQR_line_MHz": 1.47}, "O8": {"Vzz_1e21_V_per_m2": 8.78, "asymmetry": 0.09, "isotope": "17O", "quadrupole_coupling_size_MHz": 5.43, "highest_NQR_line_MHz": 1.63}}}, "ground_state": {"method": "r²SCAN", "program": "dft", "energy_above_hull_meV_per_atom": 0, "magnetic_order": "none"}, "notes_on_the_results": {"notes": ["Where the asymmetry is near 1, Vzz's sign and axis say little."]}, "run_times": {"this_property": ["r²SCAN single point with electric field gradients (56 atoms, 48 k-points): 25 s on 16 vCPUs (AMD EPYC)."]}}